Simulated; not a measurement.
{"material": "amorphous SiO₂/largely crystalline HfO₂ with an oxide layer of 75% Al and 25% Ho", "family": "dipole layers between amorphous silica and largely crystalline hafnia", "design": {"dopant": "Al", "codopant": "Ho", "share": 25}, "added_cations_1e14_per_cm2": {"Al": 5.44, "Ho": 1.81}, "method": "Learned potentials made this structure. NEP89 quenched the two films, and PET-MAD relaxed them, and then, with every mass set to 25 u, melted the middle of the stack at 5000 K, held it at 3200 K for 4.5 ps, cooled it to 1400 K in 9 ps and then to 100 K, and relaxed it. r²SCAN in our DFT code at 500 eV (PAW, Γ point, dipole correction) then relaxed it for up to 12 steps, towards 0.12 eV/Å. Atoms tagged 0 stayed where the potentials put them, and those tagged 2 moved as one body. The undoped stacks' and crystalline oxides' values were calculated beforehand in our DFT code, with the same PAW files. A threshold shift is the vacuum step of a blank, which is the same stack with a layer of HfO₂, less this stack's. The learned potential is poor for open 4f shells, so it melted Y in place of Ho, and only the DFT relaxation tells the two apart. There Ho is trivalent, with its 4f electrons held in the core, so their levels are left out of the gap.", "check_against_measurements": "This method missed its check: for six elements, differences between mean shifts were 0.32 V off, where 0.25 was allowed and predicting no change gives 0.44. That supports a large change's direction, and not its size. The other quantities are unchecked. Measured with Al alone, in other stacks: +40 mV for each 10¹⁴/cm² (Suarez-Segovia et al., IEEE Electron Device Letters), and +0.12 V for 0.56 nm of its oxide (Zheng et al., IEEE Transactions on Electron Devices, 2022). No measured shift was compared for Ho.", "limits": "There is no silicon channel, gate metal or fixed charge, and the layer was put at the interface by hand. The potentials have no explicit long-range electrostatics. PET-MAD's energies favour large dipoles more than r²SCAN's do, so it probably exaggerates differences between layers. The slab's free faces can set its gap. The melt's height is fixed by an assumed volume for each oxide, which the added thickness mostly repeats.", "note": "This is one small glass. Its step scatters from glass to glass by 0.6 to 1.2 V, depending on the layer, so only the mean of many is a prediction. A state's shares are as our DFT code divides it among the atoms, and another division would give other shares.", "caution": "Some of these results are doubtful; see the notes after them.", "zero_of_the_shifts": "The blank only adds HfO₂ to HfO₂, which should shift nothing, yet its vacuum step lies 0.26 ± 0.05 V from that of the stack with no layer, for an unknown cause. So the zero of these shifts is unsure by about that much, and those from the blank were mostly more negative than the measured ones.", "threshold_shift_of_all_cells_V": {"mean": 0.084, "standard_error": 0.072, "cells": 127, "mean_from_the_stack_with_no_layer": 0.348}, "r2SCAN": {"vacuum_step_hafnia_less_silica_eV": -2.485, "slab_gap_eV": 3.853, "highest_filled_state_shares": {"O": 0.96, "Si": 0.02, "Hf": 0.01, "Ho": 0.0, "Al": 0.01}, "lowest_empty_state_shares": {"O": 0.39, "Si": 0.0, "Hf": 0.61, "Ho": 0.0, "Al": 0.0}, "threshold_shift_V": 1.383, "largest_force_left_eV_per_angstrom": 0.06, "dopants": {"Al": {"effective_coordination_number": 4.23, "oxygen_bond_angstrom": 1.793, "share_of_its_oxygens_on_Si": 0.4, "share_of_its_oxygens_on_Hf": 0.56}, "Ho": {"effective_coordination_number": 5.01, "oxygen_bond_angstrom": 2.21, "share_of_its_oxygens_on_Si": 0.25, "share_of_its_oxygens_on_Hf": 0.75}}, "Si_O_Si_bridges": 42, "oxygens_on_one_Si": 12, "O_O_bonds": 0}, "structure_from_the_learned_potentials": {"cell_angstrom": [10.5, 10.5, 29.0], "elements": "O Si O Si O O Si Si O Si O Si O O O O Si O O O O Si Si O O O Si O O O O O Si O O O O Si O O O O Si O O Si Si Si O O O Si O O Si O O O O O O Si Si O O O O O Si Si Si Si O O O O O Hf O Hf O Hf O O O O Hf O O O Hf O O O Hf Hf O O O O O Hf O O O Hf O O O O O Hf Hf Hf Hf Hf Hf O O Hf O O O O Hf Hf O Hf O O Hf O Hf O O O O Hf Hf Hf O O O O O Ho O O O Al O Al O O O Al O Al O Ho O Al O Al", "tags": "11000111100000111010100001100110101010001001010000001100100111111111110012121112111122121221121111122122122212211212212221221212222211112212121111111111111111111111", "positions_angstrom": [[2.0, 7.239, 10.584], [6.215, 2.35, 11.231], [5.775, 4.204, 5.72], [0.482, 7.724, 6.363], [7.397, 4.171, 7.73], [2.901, 3.739, 10.139], [7.039, 10.132, 11.758], [3.651, 9.472, 15.084], [6.277, 3.508, 12.416], [7.151, 4.893, 6.283], [1.87, 5.605, 8.599], [2.647, 4.184, 8.609], [4.549, 8.046, 6.621], [10.038, 4.964, 7.595], [6.954, 2.731, 9.838], [6.194, 5.919, 11.298], [5.933, 6.93, 10.098], [0.224, 9.252, 5.819], [7.377, 7.725, 9.976], [6.677, 8.81, 7.734], [6.993, 1.215, 12.069], [1.114, 0.074, 6.272], [10.056, 5.0, 5.964], [2.691, 8.866, 8.524], [0.391, 0.531, 7.64], [3.096, 2.595, 12.581], [3.575, 1.844, 13.916], [0.072, 7.45, 7.939], [1.223, 1.496, 5.49], [10.196, 6.035, 10.088], [1.912, 1.412, 10.616], [8.544, 4.627, 5.459], [3.046, 8.376, 10.094], [0.797, 4.043, 5.483], [4.7, 1.895, 10.78], [3.434, 2.932, 5.775], [6.982, 10.183, 10.114], [5.918, 7.465, 7.252], [4.088, 4.281, 7.874], [10.306, 6.548, 5.481], [3.886, 8.218, 14.056], [8.363, 1.619, 7.825], [0.286, 5.98, 8.619], [0.088, 2.86, 11.854], [2.669, 10.062, 6.325], [0.623, 6.716, 11.256], [9.507, 0.617, 8.447], [7.537, 9.067, 9.08], [5.611, 6.534, 8.545], [2.092, 7.518, 6.311], [8.942, 9.605, 8.552], [4.738, 3.371, 6.677], [0.2, 0.169, 12.242], [9.87, 1.166, 9.935], [7.131, 2.637, 8.214], [1.788, 3.089, 7.737], [0.339, 7.534, 17.335], [5.706, 2.26, 7.448], [6.842, 6.506, 6.315], [10.252, 8.818, 14.216], [5.774, 9.401, 12.377], [0.374, 1.408, 11.188], [9.947, 9.287, 12.698], [6.816, 5.171, 14.235], [3.988, 5.871, 17.562], [4.562, 7.79, 10.367], [8.362, 9.525, 12.453], [3.015, 9.504, 11.248], [3.154, 2.38, 10.981], [10.338, 4.261, 12.691], [1.808, 2.898, 6.099], [3.081, 8.616, 6.959], [8.79, 0.209, 19.805], [1.939, 9.075, 23.537], [9.09, 5.597, 19.743], [5.44, 9.072, 23.533], [3.934, 8.51, 18.542], [0.147, 7.102, 19.247], [1.556, 2.532, 19.142], [3.69, 2.675, 23.099], [2.052, 0.243, 20.022], [5.286, 4.25, 18.045], [6.677, 8.557, 18.586], [9.257, 2.821, 19.74], [3.692, 4.145, 21.708], [7.192, 4.143, 21.717], [7.8, 4.588, 16.291], [1.948, 6.632, 23.481], [1.848, 8.069, 19.625], [0.189, 4.148, 21.72], [7.189, 2.67, 23.103], [1.596, 5.47, 19.49], [1.289, 3.782, 16.838], [8.939, 6.631, 23.488], [3.452, 6.692, 19.277], [0.149, 1.12, 19.463], [5.521, 2.941, 19.726], [0.824, 10.218, 17.998], [7.162, 0.64, 17.87], [1.943, 3.823, 23.529], [7.194, 1.418, 21.517], [5.322, 9.915, 17.969], [3.698, 6.673, 21.523], [0.182, 1.422, 21.522], [0.172, 4.011, 14.248], [5.442, 5.262, 22.005], [0.187, 9.393, 21.723], [7.193, 6.671, 21.526], [8.854, 4.794, 12.395], [3.688, 9.393, 21.716], [8.938, 3.822, 23.537], [0.129, 4.014, 18.485], [0.23, 9.136, 16.099], [3.691, 7.924, 23.11], [3.728, 1.811, 19.459], [0.189, 7.926, 23.116], [8.94, 5.263, 22.013], [5.405, 5.763, 19.778], [5.441, 1.379, 23.469], [7.19, 7.923, 23.113], [3.689, 1.418, 21.517], [5.307, 0.361, 19.813], [7.192, 9.39, 21.719], [5.441, 6.629, 23.482], [8.778, 1.206, 16.27], [0.188, 2.675, 23.107], [4.956, 9.642, 16.009], [5.441, 0.007, 22.0], [0.192, 6.674, 21.531], [8.938, 9.074, 23.541], [1.938, 0.01, 22.006], [5.437, 3.821, 23.53], [7.376, 2.045, 19.44], [8.861, 9.68, 16.851], [7.248, 3.38, 17.879], [2.923, 5.189, 14.765], [1.938, 1.383, 23.474], [8.938, 0.01, 22.007], [7.353, 6.708, 19.312], [1.943, 5.264, 22.007], [5.595, 4.17, 16.012], [8.936, 1.38, 23.48], [9.495, 4.908, 17.132], [9.961, 2.009, 17.614], [2.283, 9.493, 15.918], [1.729, 1.602, 16.803], [10.474, 0.696, 15.492], [3.442, 0.43, 17.955], [8.926, 8.122, 19.349], [8.206, 9.545, 18.513], [7.769, 2.702, 15.233], [2.381, 9.548, 18.714], [3.506, 0.14, 13.834], [3.797, 2.996, 17.867], [2.477, 2.38, 14.964], [4.096, 9.286, 12.566], [0.869, 5.484, 12.262], [1.668, 4.077, 15.134], [10.364, 8.02, 11.791], [4.564, 6.093, 15.355], [5.07, 2.07, 14.349], [7.174, 5.074, 12.452], [6.906, 5.96, 17.511], [6.244, 3.322, 14.375]]}, "structure_after_r2SCAN": {"cell_angstrom": [10.5, 10.5, 29.0], "elements": "O Si O Si O O Si Si O Si O Si O O O O Si O O O O Si Si O O O Si O O O O O Si O O O O Si O O O O Si O O Si Si Si O O O Si O O Si O O O O O O Si Si O O O O O Si Si Si Si O O O O O Hf O Hf O Hf O O O O Hf O O O Hf O O O Hf Hf O O O O O Hf O O O Hf O O O O O Hf Hf Hf Hf Hf Hf O O Hf O O O O Hf Hf O Hf O O Hf O Hf O O O O Hf Hf Hf O O O O O Ho O O O Al O Al O O O Al O Al O Ho O Al O Al", "tags": "11000111100000111010100001100110101010001001010000001100100111111111110012121112111122121221121111122122122212211212212221221212222211112212121111111111111111111111", "positions_angstrom": [[2.023, 7.244, 10.625], [6.142, 2.418, 11.247], [5.775, 4.204, 5.72], [0.482, 7.724, 6.363], [7.397, 4.171, 7.73], [2.89, 3.785, 10.136], [6.907, 10.202, 11.698], [3.186, 9.832, 15.006], [6.142, 3.599, 12.417], [7.151, 4.893, 6.283], [1.87, 5.605, 8.599], [2.647, 4.184, 8.609], [4.549, 8.046, 6.621], [10.038, 4.964, 7.595], [6.869, 2.758, 9.837], [6.052, 5.971, 11.265], [5.892, 6.994, 10.072], [0.224, 9.252, 5.819], [7.367, 7.738, 9.988], [6.677, 8.81, 7.734], [6.965, 1.283, 12.049], [1.114, 0.074, 6.272], [10.056, 5.0, 5.964], [2.691, 8.866, 8.524], [0.391, 0.531, 7.64], [2.976, 2.931, 12.58], [3.322, 2.16, 13.935], [0.072, 7.45, 7.939], [1.223, 1.496, 5.49], [10.188, 6.092, 10.079], [1.867, 1.473, 10.735], [8.544, 4.627, 5.459], [3.027, 8.408, 10.085], [0.797, 4.043, 5.483], [4.614, 1.908, 10.91], [3.434, 2.932, 5.775], [6.878, 10.196, 10.06], [5.918, 7.465, 7.252], [4.088, 4.281, 7.874], [10.306, 6.548, 5.481], [3.506, 8.548, 14.035], [8.363, 1.619, 7.825], [0.286, 5.98, 8.619], [-0.033, 2.898, 11.828], [2.669, 10.062, 6.325], [0.613, 6.755, 11.252], [9.507, 0.617, 8.447], [7.537, 9.067, 9.08], [5.611, 6.534, 8.545], [2.092, 7.518, 6.311], [8.942, 9.605, 8.552], [4.738, 3.371, 6.677], [0.072, 0.216, 12.256], [9.853, 1.18, 9.925], [7.131, 2.637, 8.214], [1.788, 3.089, 7.737], [-0.121, 7.905, 17.263], [5.706, 2.26, 7.448], [6.842, 6.506, 6.315], [9.911, 8.938, 14.195], [5.616, 9.587, 12.415], [0.3, 1.446, 11.205], [9.797, 9.327, 12.631], [6.701, 5.4, 14.139], [3.46, 6.369, 17.438], [4.568, 7.913, 10.315], [8.231, 9.493, 12.269], [2.92, 9.581, 11.182], [3.087, 2.479, 11.035], [10.159, 4.318, 12.591], [1.808, 2.898, 6.099], [3.081, 8.616, 6.959], [8.223, 0.68, 19.7], [1.336, 9.601, 23.43], [8.454, 6.104, 19.705], [4.837, 9.598, 23.426], [3.382, 8.987, 18.511], [-0.436, 7.525, 19.165], [1.047, 2.954, 19.049], [3.087, 3.201, 22.992], [1.474, 0.696, 19.928], [4.763, 4.721, 17.935], [6.108, 9.057, 18.542], [8.738, 3.276, 19.548], [3.09, 4.671, 21.601], [6.589, 4.669, 21.61], [7.336, 5.068, 16.208], [1.345, 7.158, 23.374], [1.265, 8.51, 19.549], [-0.414, 4.674, 21.613], [6.586, 3.196, 22.996], [1.038, 5.901, 19.403], [0.826, 4.117, 16.717], [8.336, 7.157, 23.381], [2.882, 7.156, 19.167], [-0.409, 1.56, 19.346], [4.957, 3.44, 19.622], [0.3, 10.619, 17.896], [6.629, 1.096, 17.765], [1.34, 4.349, 23.422], [6.591, 1.944, 21.41], [4.767, 10.4, 17.905], [3.095, 7.199, 21.416], [-0.421, 1.948, 21.415], [-0.164, 4.107, 14.175], [4.839, 5.788, 21.898], [-0.416, 9.919, 21.616], [6.59, 7.197, 21.419], [8.709, 4.845, 12.178], [3.085, 9.919, 21.609], [8.335, 4.348, 23.43], [-0.31, 4.427, 18.325], [-0.258, 9.47, 16.036], [3.088, 8.45, 23.002], [3.148, 2.318, 19.335], [-0.414, 8.452, 23.009], [8.337, 5.789, 21.906], [4.814, 6.244, 19.67], [4.838, 1.905, 23.362], [6.587, 8.449, 23.006], [3.086, 1.944, 21.41], [4.73, 0.868, 19.723], [6.589, 9.916, 21.612], [4.838, 7.155, 23.375], [8.332, 1.566, 16.142], [-0.415, 3.201, 23.0], [4.453, 10.015, 15.971], [4.838, 0.533, 21.893], [-0.411, 7.2, 21.424], [8.335, 9.6, 23.434], [1.335, 0.536, 21.899], [4.834, 4.347, 23.422], [6.818, 2.534, 19.318], [8.352, 10.064, 16.755], [6.69, 3.885, 17.808], [2.45, 5.57, 14.683], [1.335, 1.909, 23.366], [8.335, 0.536, 21.9], [6.774, 7.208, 19.216], [1.34, 5.79, 21.9], [5.134, 4.681, 15.852], [8.333, 1.906, 23.373], [9.028, 5.392, 17.068], [9.5, 2.391, 17.474], [1.792, 9.903, 15.781], [1.182, 1.917, 16.661], [10.011, 1.014, 15.357], [2.875, 0.885, 17.863], [8.382, 8.598, 19.196], [7.645, 10.018, 18.399], [7.363, 3.108, 15.27], [1.83, 9.987, 18.666], [3.22, 0.467, 13.742], [3.291, 3.467, 17.726], [2.18, 2.688, 14.938], [3.923, 9.562, 12.552], [0.77, 5.496, 12.247], [1.305, 4.366, 15.042], [10.378, 8.064, 11.819], [4.02, 6.547, 15.295], [4.8, 2.353, 14.444], [7.061, 5.168, 12.391], [6.404, 6.453, 17.408], [5.903, 3.669, 14.336]]}, "notes_on_the_results": {"known_limit": "Where our DFT code holds a lanthanide's 4f shell in the core, it uses pslibrary's PAW files with an added f projector. That projector was set by agreement with VASP, so a repeat in VASP isn't wholly independent. "}, "run_times": ["melt and quench of 2 cells with the learned potential PET-MAD, 64 runs (164 atoms): 3,241 to 6,886 s each on 4 vCPUs (AMD EPYC, Intel Xeon).", "r²SCAN relaxation in our DFT code, 128 runs (164 atoms): 120 to 968 s each on 16 vCPUs (AMD EPYC, Intel Xeon).", "HSE06 single point in our DFT code, 4 runs (164 atoms): 566 to 756 s each on 16 vCPUs (AMD EPYC, Intel Xeon)."]}